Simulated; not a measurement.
{"formula": "CoPt2", "space_group": "Pnma", "property": "Bader charges", "method": {"name": "r²SCAN, with Bader's analysis of the density", "program": "our DFT code", "known_error": "In our tests on over 100 crystals, our DFT code's and VASP's mean charges of an element differed by 0.01 e in the median, and by about 0.3 e at most, in perchlorates, where our DFT code's match a calculation with all the electrons."}, "notes": ["A Bader charge is not an oxidation state: in a salt it's usually smaller, and in an alloy it also counts how the atoms share the space.", "Our own script averages the atoms' charges, and gives any maximum of the density on a bond between two like atoms of a non-metal or metalloid to those atoms.", "Electrons between the atoms, as in an electride, count as an atom's unless the density has a maximum there.", "The values leave out spin–orbit coupling.", "The remaining notes are on the crystal's structure and ground state.", "r²SCAN puts the magnetic metals Cr, Fe and Co too low in energy beside many of their compounds, so one that has been made can seem unstable, most of all where that element is among its competing phases.", "r²SCAN can give a metal moments that are too large, or that the real one lacks, and can choose the wrong order."], "caution": "The crystal's structure or ground state is in some doubt; see the notes after the results.", "values": {"mean_charges_e": {"Co": 0.66, "Pt": -0.33}, "mean_basin_volumes_Å3": {"Co": 9.9, "Pt": 16.2}}, "structure": {"cell": {"a": 5.422, "b": 3.821, "c": 8.157}, "sites": [["Co", "4c", 0.118, 0.25, 0.0781], ["Pt", "4c", 0.121, 0.25, 0.7571], ["Pt", "4c", 0.1294, 0.25, 0.4189]], "relaxed_in": "r²SCAN", "starting_structure": "a calculated one from the Open Quantum Materials Database"}, "ground_state": {"method": "r²SCAN", "program": "our DFT code", "energy_above_hull_meV_per_atom": 27, "magnetic_order": "ferromagnetic"}, "notes_on_the_results": {"notes": ["The remaining notes are on the crystal's structure and ground state.", "The crystal lies 27 meV per atom above another structure of this formula, one from Alexandria in space group I4/mmm."]}, "run_times": {"this_property": ["Our DFT code, r²SCAN single point with Bader charges (12 atoms, 528 k-points, spin-polarised): 75 s on 16 vCPUs (AMD EPYC)."]}}